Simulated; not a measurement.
{"formula": "CrNi2Pt8", "space_group": "C2/m", "property": "magnetocrystalline anisotropy and orbital moments", "method": {"name": "r²SCAN with spin–orbit coupling, in the projected form, by second variation, summed by tetrahedra, without the spins' canting", "program": "dft", "known_error": "On 20 ferromagnetic metals in our tests, given their measured structures and orders, it had the measured easy direction for 16 and the anisotropy constant within a factor of two for 10, but another order can reverse its sign. r²SCAN has no unique form for spins that can tilt. On 60 random magnets with small cells, in the DFT code but with smearing, older PAW data and coarser k-meshes, the spin–orbit part in its multicollinear form, which we trust less, differed from the projected form's by a median of 21%, and had the other sign for 6."}, "notes": ["In the calculated order, spins are parallel out to 2.77 Å, and opposed in all of the Cr–Ni pairs at 3.81 Å and in none of the Cr–Cr pairs at 3.90 Å. The real crystal's pattern can be another.", "With so heavy an element, second variation can be a third off a self-consistent result.", "The anisotropy is for 0 K, and includes the dipolar energy. We haven't tested the orbital moments against measurements.", "An element's sites are numbered as they come in the structure.", "The remaining notes are on the crystal's structure and ground state.", "r²SCAN puts the magnetic metals Cr, Fe and Co too low in energy beside many of their compounds, so one that has been made can seem unstable, most of all where that element is among its competing phases.", "r²SCAN can give a metal moments that are too large, or that the real one lacks, and can choose the wrong order."], "values": {"anisotropy_constant_MJ_per_m3": 2.51, "anisotropy_energy_meV_per_magnetic_atom": 0.83, "easy_axis": "b", "hard_axis": "[1 0 −0.83]", "direction_is_clear_of_the_k_point_error": true, "orbital_moments_μB": {"spins along b": {"Cr": 0.117, "Ni": 0.001, "Pt1": 0.079, "Pt2": 0.063, "Pt3": 0.074, "Pt4": 0.054}, "spins along [0.26 0 1]": {"Cr": 0.089, "Ni": 0.015, "Pt1": 0.045, "Pt2": 0.054, "Pt3": 0.058, "Pt4": 0.076}}}, "structure": {"cell": {"a": 13.86, "b": 3.896, "c": 6.139, "beta": 106.58}, "sites": [["Cr", "2a", 0, 0, 0], ["Ni", "4i", 0.2734, 0, 0.3633], ["Pt", "4i", 0.0967, 0, 0.4549], ["Pt", "4i", 0.1816, 0, 0.922], ["Pt", "4i", 0.3583, 0, 0.802], ["Pt", "4i", 0.4527, 0, 0.27]], "relaxed_in": "r²SCAN", "starting_structure": "a calculated one from the Alexandria database"}, "ground_state": {"method": "r²SCAN", "program": "dft", "energy_above_hull_meV_per_atom": 32, "magnetic_order": "ferrimagnetic"}, "notes_on_the_results": {"notes": ["Spin–orbit coupling is added to the collinear state by second variation. In r²SCAN the spin moments within atomic spheres are Cr −3.11, Ni 1.04, Pt1 0.25, Pt2 0.19, Pt3 0.25, Pt4 0.17 μB. The magnetic atoms are taken to be those of Cr and Ni.", "The easiest direction is b. Spins along [0.26 0 1] cost 0.83 meV per magnetic atom more, and along [1 0 −0.83], the hardest, 2.09. The barrier between the first two is K = 2.51 MJ/m³, to within about 0.21 from the k-points and how they are summed.", "In meV per magnetic atom, the energy along [0.26 0 1] less that along b is made of +0.70 from spin–orbit coupling in second variation with smearing, +0.12 from removing the smearing and +0.02 from the dipolar fields between the atoms (without a sample's shape). Half the change in each element's spin–orbit energy is Cr −0.08, Ni −0.16, Pt +0.41. That splits what two elements cause together equally between them, and would add up to the first part if second order were exact. Here the shares add up to +0.17, which is far from it, so they are at best a rough guide to which element causes the anisotropy.", "Orbital moments are means over a site's atoms, projected on orthogonalised (Löwdin) atomic orbitals, in second variation, and positive where parallel to the atom's spin.", "The dipolar part is summed over the spin density of the run without spin–orbit coupling. It leaves out each atom's field on itself, taking an atom to be all the points that lie nearest to it.", "In its projected form, r²SCAN sees the spin density only along the direction that is being tested, so a tilt of the spins away from that direction has no exchange field. Symmetry lets the spins cant when they lie along some of these directions. The projected form leaves out the energy of that canting, which can exceed the whole anisotropy, and reverse its sign.", "The finest k-mesh has 7,290 points. The directions' energies are summed on it by tetrahedra, which have no smearing but converge more slowly with the k-mesh. The density, the spin and orbital moments and the elements' shares have a Gaussian smearing of 0.1 eV. The PAW data and the cutoff, of 627 eV, are the defaults of the DFT code."]}, "run_times": {"this_property": ["r²SCAN single point (11 atoms, 270 k-points, spin-polarised): 52 s on 8 vCPUs (Intel Xeon).", "NumPy and SciPy, dipolar sum over the spin density: 4 s on 8 vCPUs (Intel Xeon).", "r²SCAN single point with force-theorem magnetic anisotropy, continued from the converged state, 2 runs (11 atoms, 270 k-points, spin-polarised): 6.2 min (2,160-point k-mesh for the non-self-consistent bands) and 17 min (7,290-point k-mesh for the non-self-consistent bands) on 8 vCPUs (Intel Xeon).", "Together these used 3.2 vCPU-hours."]}}